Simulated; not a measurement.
{"formula": "Y2PdGa2", "space_group": "P4/mbm", "property": "relaxed structure and formation energy", "method": {"name": "r²SCAN", "program": "dft", "known_error": "On alloys and other crystals with few anions or none in our tests, it missed measured formation enthalpies by 0.05 eV per atom and volumes by 1.5% on average. Its competing phases and elements may have used any of our builds. Put on one zero, their energies agreed within 0.13 meV per atom in nine of ten, but about one magnetic run in fifty ended in another state."}, "notes": ["A learned potential took the relaxation's first steps, and DFT finished it. No distortion of lower symmetry was looked for, except any that an order of spins or orbitals brings, so the crystal may be unstable against one.", "The hull is built from a list of measured and predicted phases of these elements, in the same method. Most of those were relaxed by a learned potential and then loosely by DFT, which in a few left the potential's cell as it was.", "In our tests the cohesive energies of 22 transition metals missed by 0.4 eV per atom on average, and a compound carries its elements' errors in proportion.", "The states at the Fermi level are averaged over about 0.1 eV.", "The formation energy is relative to hcp Y (ferromagnetic in r²SCAN, unlike the real metal; the moments lower that metal by about 40 meV per Y atom), fcc Pd (ferromagnetic in r²SCAN, unlike the real metal; the moments lower that metal by about 10 meV per Pd atom) and α-Ga."], "caution": "Some of these results are doubtful; see the notes after them.", "values": {"formation_energy_eV_per_atom": -0.795, "energy_above_hull_meV_per_atom": 77, "cohesive_energy_eV_per_atom": 4.4, "band_gap_eV": 0.0, "states_at_fermi_level_per_eV_per_atom": 0.58, "unenhanced_sommerfeld_coefficient_mJ_per_K2_per_mol_of_atoms": 1.37, "density_g_per_cm3": 6.7, "volume_Å3_per_atom": 21.0, "magnetic_order": "none", "dimensions_of_bonding": 3, "is_polar": false, "nearest_neighbours_Å": {"Ga–Ga": 2.6, "Pd–Ga": 2.72, "Y–Ga": 2.9}, "neighbours": {"Y": "6 Ga (2 at 2.90 and 4 at 3.04 Å), 4 Pd at 3.37 Å and 5 Y (1 at 3.37 and 4 at 3.65 Å)", "Pd": "4 Ga at 2.72 Å and 8 Y at 3.37 Å [cuboctahedron]", "Ga": "1 Ga at 2.60 Å, 2 Pd at 2.72 Å and 6 Y (2 at 2.90 and 4 at 3.04 Å)"}, "lowest_mixture_of_other_formulas": [{"formula": "YPdGa", "space_group": "Pnma", "share_of_atoms": 0.6, "formation_energy_eV_per_atom": -0.944, "structure_is_from": "the Materials Project"}, {"formula": "YGa", "space_group": "Cmcm", "share_of_atoms": 0.4, "formation_energy_eV_per_atom": -0.764, "structure_is_from": "the Materials Project"}], "energy_above_that_mixture_meV_per_atom": 77}, "structure": {"cell": {"a": 6.961, "c": 4.335}, "sites": [["Y", "4g", 0.1714, 0.6714, 0], ["Pd", "2b", 0, 0, 0.5], ["Ga", "4h", 0.3677, 0.8677, 0.5]], "relaxed_in": "r²SCAN", "before_relaxation": {"source": "a calculated one from the Alexandria database", "space_group": "P4/mbm", "cell": {"a": 7, "c": 4.35}, "sites": [["Y", "4g", 0.1709, 0.6709, 0], ["Pd", "2b", 0, 0, 0.5], ["Ga", "4h", 0.3668, 0.8668, 0.5]]}}, "notes_on_the_results": {"notes": ["In a separate calculation of its elastic constants at 0 K, a strain lowered the structure's energy, so it came out mechanically unstable. These values are for it undistorted.", "Another structure of this formula, one from Alexandria in space group C2/m, lies 58 meV per atom below the crystal. That structure has a formation energy of −0.853 eV per atom and 21.5 Å³ per atom, and is listed with 10 atoms in its primitive cell. On its own mesh of k-points, that structure's gap is zero in r²SCAN.", "No lower state came from starting with parallel or opposed spins."]}, "run_times": {"relaxation_and_ground_state": ["The learned potential PET-MAD, first guess at the structure, which DFT may not use (10 atoms): 12 s on 4 vCPUs (Intel Xeon).", "r²SCAN single point, 10 runs: from 14 s (10 atoms, 144 k-points, light settings) to 69 s (20 atoms, 72 k-points, spin-polarised, light settings) on 4 vCPUs (Intel Xeon), summing to 6.5 min.", "r²SCAN single point (20 atoms, 72 k-points, spin-polarised, light settings): 57 s on 16 vCPUs (Intel Xeon).", "r²SCAN relaxation (10 atoms, 180 k-points, 5 steps): 40 s on 4 vCPUs (Intel Xeon).", "r²SCAN single point with band energies (10 atoms, 192 k-points, bands at 128 k-points): 9 s on 16 vCPUs (Intel Xeon).", "Together these used 47 vCPU-minutes."]}}